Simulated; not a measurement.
{"formula": "K2SiO2(NH2)2", "space_group": "P2_1/c", "property": "relaxed structure and formation energy", "method": {"name": "r²SCAN", "program": "dft", "known_error": "On compounds other than oxides and halides in our tests, it missed measured formation enthalpies by 0.06 eV per atom and volumes by 1.6% on average. Its competing phases and elements may have used one too. Put on one zero, their energies agreed within 0.13 meV per atom in nine of ten, but about one magnetic run in fifty ended in another state."}, "notes": ["A learned potential took the relaxation's first steps, and DFT finished it. No distortion of lower symmetry was looked for, except any that an order of spins or orbitals brings, so the crystal may be unstable against one.", "The hull is built from a list of measured and predicted phases of these elements, in the same method. Most of those were relaxed by a learned potential and then loosely by DFT, which in a few left the potential's cell as it was.", "The formation energy leaves out zero-point energy, which matters with so much hydrogen, and in our tests those of compounds rich in N–H bonds lay 0.06 to 0.19 eV per atom below their measured enthalpies.", "A label such as K1 counts that element's sites, in the structure's order.", "Our list of phases has no other structure of this formula, so none was compared.", "The gap in r²SCAN is typically 20 to 30% too narrow, by our tests."], "structure": {"cell": {"a": 6.621, "b": 9.942, "c": 7.582, "beta": 90.99}, "sites": [["K", "4e", 0.1523, 0.0647, 0.3403], ["K", "4e", 0.163, 0.6941, 0.5241], ["Si", "4e", 0.2885, 0.0768, 0.7543], ["O", "4e", 0.1016, 0.1661, 0.6816], ["O", "4e", 0.2803, 0.5792, 0.2001], ["N", "4e", 0.2857, 0.0951, 0.9863], ["N", "4e", 0.4734, 0.6384, 0.813], ["H", "4e", 0.246, 0.1878, 0.0327], ["H", "4e", 0.4124, 0.0687, 0.0552], ["H", "4e", 0.4449, 0.6219, 0.9432], ["H", "4e", 0.4483, 0.7378, 0.7872]], "relaxed_in": "r²SCAN", "before_relaxation": {"source": "a calculated one from the Materials Project", "space_group": "P2_1/c", "cell": {"a": 6.629, "b": 9.916, "c": 7.57, "beta": 90.94}, "sites": [["K", "4e", 0.1522, 0.0635, 0.3406], ["K", "4e", 0.1638, 0.6938, 0.5238], ["Si", "4e", 0.2891, 0.0778, 0.7542], ["O", "4e", 0.1019, 0.1673, 0.6813], ["O", "4e", 0.2809, 0.5787, 0.1985], ["N", "4e", 0.2854, 0.0954, 0.9861], ["N", "4e", 0.4737, 0.6398, 0.8132], ["H", "4e", 0.2426, 0.1875, 0.0343], ["H", "4e", 0.4119, 0.0692, 0.0558], ["H", "4e", 0.4445, 0.6234, 0.9438], ["H", "4e", 0.4481, 0.7395, 0.7863]]}}, "values": {"formation_energy_eV_per_atom": -1.252, "energy_above_hull_meV_per_atom": 0, "cohesive_energy_eV_per_atom": 4.07, "band_gap_eV": 4.67, "gap_is_direct": true, "least_direct_gap_eV": 4.67, "density_g_per_cm3": 2.27, "volume_Å3_per_atom": 11.34, "magnetic_order": "none", "dimensions_of_bonding": 3, "is_polar": false, "nearest_neighbours_Å": {"N–H": 1.01, "Si–O": 1.61, "K–O": 2.71}, "neighbours": {"K1": "5 O at 2.80 to 3.18 Å and 2 N at 2.86 and 2.94 Å [1 more O at 3.78 Å]", "K2": "4 O at 2.71 to 2.87 Å and 4 N at 3.00 to 3.13 Å", "Si": "2 O at 1.61 Å and 2 N at 1.77 Å [SiO₂N₂ tetrahedron, angles 105 to 115°]", "O1": "1 Si at 1.61 Å and 5 K at 2.71 to 2.95 Å", "O2": "1 Si at 1.61 Å and 4 K at 2.73 to 3.18 Å", "N1 and N2": "2 H at 1.01 to 1.02 Å (106 to 108° apart), 1 Si at 1.77 Å and 3 K at 2.86 to 3.13 Å", "H1 and H4": "1 N at 1.02 Å, facing 1 O at 2.08 to 2.23 Å (N–H···O 158 to 160°)", "H2": "1 N at 1.01 Å, facing 1 N at 2.60 Å (N–H···N 137°)", "H3": "1 N at 1.02 Å, facing 1 O at 2.29 Å (N–H···O 162°)"}, "shortest_distances_of_other_pairs_Å": {"K–Si": 3.25, "K–K": 3.35}, "lowest_mixture_of_other_formulas": [{"formula": "K(NH3)2NH2", "space_group": "C222_1", "share_of_atoms": 0.545, "formation_energy_eV_per_atom": -0.374, "structure_is_from": "the Materials Project"}, {"formula": "K2SiO3", "space_group": "Cmce", "share_of_atoms": 0.273, "formation_energy_eV_per_atom": -2.538, "structure_is_by_analogy": true}, {"formula": "KSiON", "space_group": "Pca2_1", "share_of_atoms": 0.182, "formation_energy_eV_per_atom": -1.879, "structure_is_from": "our own calculations"}], "energy_above_that_mixture_meV_per_atom": -14}, "notes_on_the_results": {"notes": ["The formation energy is relative to bcc K, diamond Si, O₂ molecules, N₂ molecules and H₂ molecules.", "The K₂SiO₃ in the mixture lies 5 meV per atom below a measured form, which is in space group P2_1/c (COD 1530995).", "The relaxed crystal is itself among the listed phases, one from the Materials Project, and the Materials Project or the COD lists a sample in its space group.", "No moments survive from a start with parallel spins.", "The band gap is direct, at Γ. The valence bands are as high at a point near k = (0.27, 0, 0.25), to within 0.01 eV. Here k is in the reciprocal axes of the conventional cell."]}, "run_times": {"relaxation_and_ground_state": ["The learned potential PET-MAD, first guess at the structure, which DFT may not use (44 atoms): 14 s on 4 vCPUs (AMD EPYC).", "r²SCAN single point, 2 runs (44 atoms): 11 s (24 k-points, spin-polarised) and 17 s (80 k-points) on 16 vCPUs (AMD EPYC).", "r²SCAN relaxation (44 atoms, 24 k-points, 5 steps): 8 s on 16 vCPUs (AMD EPYC).", "r²SCAN single point with band energies, 2 runs (44 atoms, 24 k-points): 10 s (bands at 21 k-points) and 23 s (bands at 75 k-points) on 16 vCPUs (AMD EPYC).", "Together these used 19 vCPU-minutes."]}}